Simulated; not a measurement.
{"material": "amorphous As₅Se₅₀Te₄₅", "nominal_atomic_percent": {"As": 5.0, "Se": 50.0, "Te": 45.0}, "how_its_cells_were_made": "A learned potential (a NEP) cooled 6 melts of about 100 atoms (starting temperature 1200 K) at 0.7 K/ps, under 0.3 GPa, and another, PET-MAD, annealed them. VASP, in r²SCAN+rVV10 without spin, then relaxed each glass's atoms and volume at 0 K. The melts were cooled under a load, which was chosen to bring six trial glasses near their measured densities. So fast a quench leaves more disorder than a real glass has, and the composition may really crystallise or unmix.", "cell": "Number 1 of 5. One cell's values scatter about the glass's.", "atoms_in_the_cell": {"As": 6, "Se": 50, "Te": 45}, "structure": {"method": "A learned potential's quench, last relaxed in r²SCAN+rVV10 by our DFT code.", "cubic_cell_side_angstrom": 14.908, "positions_angstrom": {"As": [[1.53, 4.6, 13.34], [12.48, 13.68, 1.41], [3.55, 11.88, 8.73], [3.25, 1.22, 13.71], [5.21, 3.94, 13.48], [9.03, 0.12, 9.11]], "Se": [[2.58, 5.66, 3.47], [14.39, 7.07, 2.48], [14.22, 10.8, 3.12], [13.42, 9.64, 8.8], [11.95, 5.35, 0.46], [12.15, 0.44, 6.93], [4.84, 5.45, 3.15], [4.48, 10.79, 6.81], [12.57, 8.09, 10.39], [3.47, 14.44, 0.49], [4.93, 11.67, 13.45], [8.07, 5.99, 14.73], [2.71, 1.91, 8.76], [12.4, 4.63, 3.93], [7.96, 9.23, 12.66], [10.19, 4.59, 11.9], [3.63, 7.0, 6.54], [7.34, 13.37, 9.37], [8.97, 5.27, 8.45], [14.44, 11.47, 12.0], [14.83, 5.73, 11.93], [14.28, 8.39, 14.23], [10.35, 13.58, 12.08], [9.59, 10.17, 11.23], [14.83, 2.74, 6.33], [1.67, 13.0, 0.05], [0.77, 7.25, 7.92], [0.42, 2.97, 4.0], [14.47, 0.38, 6.44], [3.96, 2.95, 0.38], [8.33, 1.89, 10.67], [14.22, 5.14, 0.94], [2.38, 6.54, 14.51], [10.62, 10.98, 14.87], [3.42, 4.16, 11.85], [9.22, 8.45, 5.23], [8.23, 1.54, 7.3], [2.63, 13.83, 11.18], [11.94, 6.57, 7.07], [5.63, 9.04, 4.0], [5.4, 0.48, 12.78], [8.73, 4.69, 5.33], [13.82, 13.14, 3.34], [13.98, 3.04, 9.22], [2.89, 10.03, 10.12], [2.52, 11.59, 3.47], [14.42, 0.8, 13.43], [6.17, 13.27, 5.96], [8.38, 13.76, 1.51], [1.43, 12.38, 7.72]], "Te": [[5.78, 6.74, 5.32], [11.97, 11.69, 9.24], [2.31, 11.61, 12.71], [6.04, 4.32, 8.14], [6.27, 1.85, 3.88], [11.12, 8.91, 1.44], [5.46, 6.39, 14.42], [8.53, 10.62, 6.48], [7.86, 13.11, 11.94], [8.67, 3.64, 13.89], [7.91, 14.9, 5.25], [1.6, 5.3, 9.29], [4.59, 10.07, 0.5], [4.38, 0.36, 7.44], [2.62, 14.73, 5.37], [8.13, 11.52, 0.04], [3.21, 4.04, 7.34], [8.49, 5.23, 2.79], [10.49, 0.66, 13.79], [0.04, 1.74, 0.84], [11.32, 6.53, 13.11], [11.29, 4.36, 8.29], [5.84, 9.81, 11.19], [8.17, 2.54, 1.99], [6.92, 8.28, 9.01], [14.17, 6.15, 6.03], [1.81, 8.06, 2.64], [12.0, 9.72, 3.9], [10.79, 12.12, 6.77], [4.94, 11.81, 2.64], [10.89, 3.28, 5.3], [12.44, 2.27, 12.67], [3.16, 7.98, 12.53], [9.9, 8.06, 9.8], [5.64, 6.11, 10.18], [0.67, 13.94, 9.66], [5.8, 1.86, 10.54], [12.26, 1.19, 9.45], [8.06, 8.87, 2.98], [2.73, 9.65, 5.2], [0.27, 8.4, 11.82], [13.98, 10.96, 14.44], [10.38, 13.31, 2.96], [2.83, 2.02, 3.76], [12.54, 1.27, 2.1]]}}, "density": {"method": "The volume that VASP's r²SCAN+rVV10 gave after the learned potential's quench.", "known_error": "It was about 4% under the measured density in 32 chalcogenide glasses and films.", "g_per_cm3": 5.08}, "thermal_conductivity": {"method": "Calculated by the harmonic theory of Allen and Feldman, in r²SCAN+rVV10 without spin, by our plane-wave PAW DFT code. That relaxed the cell's atoms again at its volume, to 0.003 eV/Å, and found its force constants by perturbation theory, at 300 eV and Γ. They were interpolated to 4×4×4 wavevectors, with the long-ranged forces of the Born charges. A mode's diffusivity sums its couplings to the others by the heat flux, and we gave that sum's delta function a Gaussian's standard deviation of 0.29 meV, which is four spacings of the lower half of the modes. The modes have Bose–Einstein statistics, and the structure is frozen at every temperature. Anharmonicity, the long free paths of sound waves, any electrons' heat and a film's interfaces are left out.", "known_error": "It usually reads low, and it failed its check on changes. For about 35 chalcogenide glasses and films at room temperature, it gave a median of about 0.75 of the measured value, and 0.6 to 1.15 for eight in ten. Most bulk selenides read about 0.7, as did Ge₂Sb₂Te₅, the best-measured film, while one laboratory's films and two Te-rich glasses mostly read high. It followed the changes among bulk Ge–Ga–Se glasses, but among like tellurides it did worse than assuming none. Other temperatures are unchecked, and many such glasses soften or crystallise below 600 K.", "at_300_k_w_per_m_k": 0.133, "along_x_y_and_z_at_300_k_w_per_m_k": [0.151, 0.123, 0.125], "by_temperature_w_per_m_k": {"100 K": 0.125, "150 K": 0.13, "200 K": 0.132, "250 K": 0.133, "300 K": 0.133, "400 K": 0.134, "500 K": 0.134, "600 K": 0.134}}, "dielectric_response": {"method": "Perturbation theory in r²SCAN+rVV10 by our DFT code, on one shifted k-point, with the ions' part from the harmonic modes at Γ. One soft mode can dominate that part in a cell.", "known_error": "These weren't checked against measurements, and defect levels in a quenched cell's gap can inflate them. In 99 chalcogenide cells the electronic constant was a median 6% above that of a method in VASP, and the static one 9%. In this cell, the program warned that the k-points may be too few for this response.", "electronic_dielectric_constant": 14.2, "static_dielectric_constant": 28.7, "mean_born_charges_e": {"As": 1.54, "Se": -1.03, "Te": 0.94}}, "notes_on_the_results": {"remarks": ["One melt gave no relaxation. The relaxation stalled."]}, "run_times": ["r²SCAN+rVV10 relaxation, perturbation theory with a field and Allen–Feldman sums in our DFT code (101 atoms): 3,611 s on 16 vCPUs (AMD EPYC)."]}